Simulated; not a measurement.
{"formula": "SrIBr2", "space_group": "C2/m", "property": "Bader charges", "method": {"name": "r²SCAN+rVV10, with Bader's analysis of the density", "program": "our DFT code", "known_error": "In our tests on over 100 crystals, our DFT code's and VASP's mean charges of an element differed by 0.01 e in the median, and by about 0.3 e at most, in perchlorates, where our DFT code's match a calculation with all the electrons."}, "notes": ["A Bader charge is not an oxidation state: in a salt it's usually smaller, and in an alloy it also counts how the atoms share the space.", "Our own script averages the atoms' charges, and gives any maximum of the density on a bond between two like atoms of a non-metal or metalloid to those atoms.", "The values leave out spin–orbit coupling.", "The remaining notes are on the crystal's structure and ground state.", "The gap of a halide in r²SCAN+rVV10 is typically 25 to 35% too narrow, by our tests.", "With spin–orbit coupling a gap in r²SCAN+rVV10 is usually too narrow, so it needn't be nearer the real one than the gap without."], "structure": {"cell": {"a": 19.137, "b": 4.605, "c": 8.017, "beta": 110.35}, "sites": [["Sr", "4i", 0.2242, 0, 0.2211], ["I", "4i", 0.039, 0, 0.1778], ["Br", "4i", 0.1781, 0, 0.5606], ["Br", "4i", 0.3398, 0, 0.0367]], "relaxed_in": "r²SCAN+rVV10", "starting_structure": "a calculated one from the Alexandria database"}, "values": {"mean_charges_e": {"Sr": 1.58, "I": -0.04, "Br": -0.77}, "mean_basin_volumes_Å3": {"Sr": 19.3, "I": 47.0, "Br": 41.4}}, "ground_state": {"method": "r²SCAN+rVV10", "program": "our DFT code", "energy_above_hull_meV_per_atom": 71, "magnetic_order": "none"}, "notes_on_the_results": {"notes": ["The basins leave out 10% of the cell, where the density is under 0.001 electrons per bohr³.", "The remaining notes are on the crystal's structure and ground state.", "The crystal's relaxation began in space group P-1 with 8 atoms in the primitive cell, and ended within 0.03 Å of the higher symmetry of space group C2/m."]}, "run_times": {"this_property": ["Our DFT code, r²SCAN+rVV10 single point with Bader charges (8 atoms, 128 k-points): 13 s on 16 vCPUs (Intel Xeon)."]}}